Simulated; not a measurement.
{"title": "Sc dissolved in HfN", "series": ["Guests in HfN, on the Hf site", "Sc in conducting nitrides, on a metal's site"], "method": "Plane-wave PAW DFT in our DFT code, in a neutral periodic cell of the ideal crystal, of fixed size, at 0 K, with no zero-point energy or spin–orbit coupling. The learned potential PET-OMat-S 1.0 proposed starting structures, and gives none of the values. r²SCAN relaxed them with quicker settings: a 2×2×2 k-mesh, a smearing of 0.2 eV, coarser grids, larger cores for a host's late metals, and plane waves that fade out around 390 eV. r²SCAN's energies are single points at those structures, on a 6×6×6 mesh (interpolated from a coarser one) with that cutoff at 510 eV and a search for lower electronic and magnetic states, and are extrapolated from a smearing of 0.1 eV to none. PBEsol, RPBE and optB86b-vdW gave single points on the coarse mesh, with spin only where r²SCAN has moments and with those structures stretched to each one's own lattice, and take r²SCAN's correction for the mesh.", "definitions": "A solution energy is that of putting one guest atom in the crystal, and is positive where that costs energy. The guest comes from hexagonal close-packed Sc. A removed host atom goes to a reservoir at either of two limits. Each is where the host meets that pure element (hexagonal close-packed Hf; N₂ gas) or, if that comes first, where the other element's vacancies cost nothing. Each method has its own limits, which are named as in r²SCAN. These are outer bounds, which ignore antisites, the host's other compounds and any that the guest would form. A relaxation volume is by how much the defect would swell a free crystal, from the cell's pressure. The strain energy is roughly what that swelling would take off the solution energy, and hasn't been taken off. A route's highest saddle includes the making of any vacancy, and so is its activation energy in equilibrium, along its easiest direction. Routes and sites that aren't listed aren't compared, and may be lower.", "known_errors": "These solution energies haven't been checked against measurements. In compounds, activation energies were on average 51% off the measured ones, and 9 of 10 were too high. That misses our mark for the values. In tests, a final mesh 1.6 times as dense moved 9 solution energies by 0.03 eV on average (0.9% of their size, and 0.06 eV at most). Cells of twice the size moved 15 solution energies by 0.05 eV on average (1.4% of their size, and 0.19 eV at most). VASP in our DFT code's place moved 9 solution energies by 0.01 eV on average (0.3% of their size, and 0.03 eV at most).", "host": {"name": "HfN", "structure": "rock salt", "space_group": "Fm-3m (225)", "r²SCAN lattice constants, Å": [4.526, 4.526, 4.526], "r²SCAN bulk modulus, GPa": 282, "supercell": "128 sites, at least 12.8 Å from their images", "formation energy, eV per atom": {"r²SCAN": -1.88, "PBEsol": -1.88, "RPBE": -1.46, "optB86b-vdW": -1.88}, "r²SCAN mean Bader charges, e": {"Hf": 2.02, "N": -2.02}, "r²SCAN chemical potentials, in eV from the pure elements'": {"Hf-rich (where N vacancies cost nothing)": {"Hf": -0.43, "N": -3.33}, "N-rich (where Hf vacancies cost nothing)": {"Hf": -1.31, "N": -2.44}}}, "sites": {"on the Hf site": {"solution energy, eV": {"against pure Hf": {"r²SCAN": -1.08, "PBEsol": -0.84, "RPBE": -0.93, "optB86b-vdW": -0.95}, "Hf-rich (where N vacancies cost nothing)": {"r²SCAN": -1.51, "PBEsol": -1.19, "RPBE": -1.3, "optB86b-vdW": -1.26}, "N-rich (where Hf vacancies cost nothing)": {"r²SCAN": -2.39, "PBEsol": -3.08, "RPBE": -2.07, "optB86b-vdW": -2.92}}, "agreement": "r²SCAN, PBEsol, RPBE and optB86b-vdW put its value against pure Hf from -1.08 to -0.84 eV, a spread of 22% of r²SCAN's value.", "in r²SCAN": {"guest's nearest atoms' distances, Å": {"N": [2.26, 2.26, 2.26, 2.26, 2.26, 2.26]}, "guest's Bader charge, e": 1.73, "guest's Bader volume, Å³": 8.8, "guest's moment, μB": 0.0, "relaxation volume, Å³": -0.6, "those distances in the perfect crystal, Å": {"N": [2.26, 2.26, 2.26, 2.26, 2.26, 2.26]}, "guest's distance from the site, Å": 0.0, "largest move of a host atom, Å": 0.01, "strain energy of the fixed cell, eV": 0.0, "atoms around the guest (x y z from it, Å)": "N 0.00 0.00 -2.26; N 0.00 0.00 2.26; N 2.26 0.00 0.00; N 0.00 -2.26 0.00; N -2.26 0.00 0.00; N 0.00 2.26 0.00; Hf 2.26 0.00 -2.26; Hf -2.26 0.00 2.26; Hf -2.26 2.26 0.00; Hf 0.00 -2.26 2.26; Hf 0.00 2.26 -2.26; Hf 2.26 -2.26 0.00; Hf 2.26 2.26 0.00; Hf -2.26 -2.26 0.00; Hf 0.00 -2.26 -2.26; Hf -2.26 0.00 -2.26; Hf 2.26 0.00 2.26; Hf 0.00 2.26 2.26"}}}, "compared": {"Hf-rich (where N vacancies cost nothing)": {"each route's highest saddle over the guest on its lowest site, eV": {"by Hf vacancies": {"r²SCAN": 5.6, "PBEsol": 6.72, "RPBE": 5.13, "optB86b-vdW": 6.36}}}, "N-rich (where Hf vacancies cost nothing)": {"each route's highest saddle over the guest on its lowest site, or in a pair with a vacancy where that lies lower, eV": {"by Hf vacancies": {"r²SCAN": 4.71, "PBEsol": 4.83, "RPBE": 4.37, "optB86b-vdW": 4.71}}, "such a pair's depth under the lowest site, with its vacancy paid for and with no clusters, eV": {"on Hf sites": {"r²SCAN": 0.0, "PBEsol": 0.0, "RPBE": 0.0, "optB86b-vdW": 0.0}}}}, "run_times": ["r²SCAN relaxation of the perfect supercell, in our DFT code (128 atoms): 129 s on 16 vCPUs (AMD EPYC).", "r²SCAN single points at the full cutoff, on the fine mesh with a search for lower electronic states, and on the coarse mesh, in our DFT code, 2 runs (128 atoms): 46 to 49 s each on one H100.", "single points in PBEsol, RPBE, optB86b-vdW, in our DFT code (128 atoms): 206 s on 8 vCPUs (AMD EPYC).", "relaxations of a reference crystal or molecule in each functional, in our DFT code, 8 runs (2 atoms): 7 to 22 s each on 8 vCPUs (AMD EPYC).", "a search for single sites' forms with the learned potential PET-OMat-S 1.0, which only proposes structures (128 atoms): 42 s on 4 vCPUs (Intel Xeon).", "r²SCAN relaxations of one site, in our DFT code (128 atoms): 168 s on 8 vCPUs (AMD EPYC 9755).", "single points in PBEsol, RPBE, optB86b-vdW, in our DFT code (128 atoms): 14 s on one H100."]}